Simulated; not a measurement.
{"series": "Loss of a proton from Sc(III) with 1 × 1-hydroxyethane-1,1-diphosphonate, at a net charge of q", "what_changes": "the net charge q, by protons", "about": "These values are gathered from the members' own records, and the series may have further members that aren't given here. A pair of members is compared in the methods that have both. The methods disagree on it if two put it in opposite orders, each by more than any stated margin, and it's otherwise too close to tell if one is within that margin. Signs are counted likewise. A percentage is null where the mean size is within the margin. Agreement between methods doesn't show that they're right.", "quantities": [{"quantity": "pKa, with 12 outer waters", "methods_and_checks": ["Single points in def2-TZVPD and SMD water, with any CCSD(T) in a local approximation (DLPNO) and near its basis limit, on B3LYP-D4's structures and vibrations of the lowest forms that a learned potential proposed, at 25 °C. Any CCSD(T) has ωB97M-V's outer waters. All methods share their arrangements, which scatter by about 6 kJ/mol a solute, so small differences between members may be chance. Against 183 pKa values of complexes and oxoacids that were measured, or follow from measured constants, ωB97M-V's values with 12 outer waters were 1.6 powers of ten off on average (26% of their mean size), with a mean error of −0.3. The other methods' average misses were: PBE0-D3(BJ) 2.2, r²SCAN-D4 2.6, CCSD(T) 2.1 (on 81). Between like-charged cases that differ only in the ion or the ligand, the 1548 changes were off by 55% of their measured mean size, and 90% of the 1221 of a power of ten or more had the right sign. Within one oxidation state, the 563 changes were off by 80% of their measured mean size, and 85% of the 362 of a power of ten or more had the right sign. The check of ωB97M-V, whose marks were 2 powers of ten, 50% and 85%, was missed. "], "members": [{"member": "q = +2", "note": "[Sc(C₂H₇O₇P₂)(H₂O)₆]²⁺ ⇌ [Sc(C₂H₆O₇P₂)(H₂O)₅]⁺ + H₂O + H⁺.", "ωB97M-V": -0.5, "PBE0-D3(BJ)": -3.5, "r²SCAN-D4": -1.4}, {"member": "q = +1", "note": "[Sc(C₂H₆O₇P₂)(H₂O)₅]⁺ ⇌ [Sc(C₂H₅O₇P₂)(H₂O)₄] + H₂O + H⁺.", "ωB97M-V": 3.4, "PBE0-D3(BJ)": 0.9, "r²SCAN-D4": 1.2}, {"member": "q = 0", "note": "[Sc(C₂H₅O₇P₂)(H₂O)₄] ⇌ [Sc(C₂H₅O₇P₂)(OH)(H₂O)₃]⁻ + H⁺.", "ωB97M-V": 2.7, "PBE0-D3(BJ)": 1.3, "r²SCAN-D4": 1.4}], "agreement": {"margin": 0.5, "all methods": {"on_each_member's_sign": {"agree": 2, "disagree": 0, "too_close_to_tell": 1}, "on_each_pair's_order": {"agree": 2, "disagree": 0, "too_close_to_tell": 1}}, "PBE0-D3(BJ) against ωB97M-V": {"on_each_member's_sign": {"agree": 2, "disagree": 0, "too_close_to_tell": 1}, "on_each_pair's_order": {"agree": 2, "disagree": 0, "too_close_to_tell": 1}, "mean_difference": -2.3, "mean_absolute_difference_as_percent_of_the_mean_size": 104.5, "mean_absolute_difference_in_changes_between_members_as_percent_of_their_mean_size": 41.0}, "r²SCAN-D4 against ωB97M-V": {"on_each_member's_sign": {"agree": 2, "disagree": 0, "too_close_to_tell": 1}, "on_each_pair's_order": {"agree": 2, "disagree": 0, "too_close_to_tell": 1}, "mean_difference": -1.47, "mean_absolute_difference_as_percent_of_the_mean_size": 66.7, "mean_absolute_difference_in_changes_between_members_as_percent_of_their_mean_size": 33.3}}}, {"quantity": "pKa, with no outer waters", "methods_and_checks": ["Single points in def2-TZVPD and SMD water, with any CCSD(T) in a local approximation (DLPNO) and near its basis limit, on B3LYP-D4's structures and vibrations of the lowest forms that a learned potential proposed, at 25 °C. Each species' form was chosen by ωB97M-V, allowing for outer waters, and so needn't be its lowest without them, or in another method. Against 184 pKa values of complexes and oxoacids that were measured, or follow from measured constants, ωB97M-V's values with no outer waters were 3.7 powers of ten off on average (61% of their mean size), with a mean error of −1.6. The other methods' average misses were: PBE0-D3(BJ) 3.7, r²SCAN-D4 3.6, LC-ωPBE-D3(BJ) 3.8, CCSD(T) 4.3 (on 98). Between like-charged cases that differ only in the ion or the ligand, the 1583 changes were off by 91% of their measured mean size, and 87% of the 1256 of a power of ten or more had the right sign. Within one oxidation state, the 564 changes were off by 118% of their measured mean size, and 85% of the 363 of a power of ten or more had the right sign. The check of ωB97M-V, whose marks were 2 powers of ten, 50% and 85%, was missed. "], "members": [{"member": "q = +2", "note": "[Sc(C₂H₇O₇P₂)(H₂O)₆]²⁺ ⇌ [Sc(C₂H₆O₇P₂)(H₂O)₅]⁺ + H₂O + H⁺.", "ωB97M-V": -6.7, "PBE0-D3(BJ)": -5.3, "r²SCAN-D4": -5.4, "LC-ωPBE-D3(BJ)": -5.4}, {"member": "q = +1", "note": "[Sc(C₂H₆O₇P₂)(H₂O)₅]⁺ ⇌ [Sc(C₂H₅O₇P₂)(H₂O)₄] + H₂O + H⁺.", "ωB97M-V": -0.9, "PBE0-D3(BJ)": 1.7, "r²SCAN-D4": 0.7, "LC-ωPBE-D3(BJ)": 1.3}, {"member": "q = 0", "note": "[Sc(C₂H₅O₇P₂)(H₂O)₄] ⇌ [Sc(C₂H₅O₇P₂)(OH)(H₂O)₃]⁻ + H⁺.", "ωB97M-V": 3.3, "PBE0-D3(BJ)": 5.0, "r²SCAN-D4": 4.2, "LC-ωPBE-D3(BJ)": 5.4}], "agreement": {"margin": 0.5, "all methods": {"on_each_member's_sign": {"agree": 2, "disagree": 1}, "on_each_pair's_order": {"agree": 3, "disagree": 0}}, "PBE0-D3(BJ) against ωB97M-V": {"on_each_member's_sign": {"agree": 2, "disagree": 1}, "on_each_pair's_order": {"agree": 3, "disagree": 0}, "mean_difference": 1.9, "mean_absolute_difference_as_percent_of_the_mean_size": 52.3, "mean_absolute_difference_in_changes_between_members_as_percent_of_their_mean_size": 12.0}, "r²SCAN-D4 against ωB97M-V": {"on_each_member's_sign": {"agree": 2, "disagree": 1}, "on_each_pair's_order": {"agree": 3, "disagree": 0}, "mean_difference": 1.27, "mean_absolute_difference_as_percent_of_the_mean_size": 34.9, "mean_absolute_difference_in_changes_between_members_as_percent_of_their_mean_size": 7.0}, "LC-ωPBE-D3(BJ) against ωB97M-V": {"on_each_member's_sign": {"agree": 2, "disagree": 1}, "on_each_pair's_order": {"agree": 3, "disagree": 0}, "mean_difference": 1.87, "mean_absolute_difference_as_percent_of_the_mean_size": 51.4, "mean_absolute_difference_in_changes_between_members_as_percent_of_their_mean_size": 9.0}}}]}